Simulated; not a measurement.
{"formula": "KYbSiS4", "space_group": "P2_1", "property": "relaxed structure and ground state", "method": {"name": "r²SCAN", "program": "dft", "spin_orbit_shift_from": {"band gap": "r²SCAN+SOC", "formation energy": "r²SCAN+SOC"}, "in_general": "The crystal is relaxed with density functional theory in a plane-wave PAW code, using r²SCAN, a meta-GGA functional, with spin. DFT starts from a learned potential's guess (PET-MAD or PET-OMat) where that lies near the starting structure, and from the starting structure too where the guess goes far. A few collinear magnetic orders are tried wherever a moment survives, and the relaxation keeps the starting symmetry unless such an order lowers it. All this is at 0 K, for perfectly ordered crystals, without zero-point energy, spin–orbit coupling, a Hubbard U or long-range dispersion forces.", "caveats": ["r²SCAN binds trivalent Yb too weakly, by about 0.6 eV for each Yb atom beyond its usual error, and divalent YbCl₂ by 0.4, in our tests against measurement. It also puts Yb's filled 4f levels too high, which narrows the gap of a compound of divalent Yb or closes it."]}, "notes": ["r²SCAN binds trivalent Yb too weakly, by about 0.6 eV for each Yb atom beyond its usual error, and divalent YbCl₂ by 0.4, in our tests against measurement. It also puts Yb's filled 4f levels too high, which narrows the gap of a compound of divalent Yb or closes it."], "structure": {"cell": {"a": 6.398, "b": 6.619, "c": 8.54, "beta": 107.35}, "sites": [["K", "2a", 0.2347, 0, 0.4359], ["Yb", "2a", 0.2658, 0.97, 0.947], ["Si", "2a", 0.2797, 0.5182, 0.1737], ["S", "2a", 0.0735, 0.5758, 0.9329], ["S", "2a", 0.0827, 0.5195, 0.3313], ["S", "2a", 0.4779, 0.2479, 0.7804], ["S", "2a", 0.4717, 0.2515, 0.1973]], "relaxed_in": "r²SCAN", "starting_structure": "a measured one from the Crystallography Open Database", "before_relaxation": {"space_group": "P2_1", "cell": {"a": 6.316, "b": 6.557, "c": 8.571, "beta": 108.09}, "sites": [["K", "2a", 0.2301, 0, 0.4358], ["Yb", "2a", 0.2693, 0.9786, 0.9505], ["Si", "2a", 0.2821, 0.5157, 0.174], ["S", "2a", 0.0746, 0.5715, 0.931], ["S", "2a", 0.0833, 0.5148, 0.3298], ["S", "2a", 0.4751, 0.2507, 0.7815], ["S", "2a", 0.4825, 0.2515, 0.2002]]}}, "values": {"volume_Å3_per_atom": 24.66, "density_g_per_cm3": 3.54, "formation_energy_eV_per_atom": -1.502, "cohesive_energy_eV_per_atom": 4.27, "band_gap_eV": 0.26, "least_direct_gap_eV": 0.26, "formation_energy_with_spin_orbit_eV_per_atom": -1.514, "band_gap_with_spin_orbit_eV": 0.26, "magnetic_order": "antiferromagnetic", "net_spin_moment_μB_per_formula_unit": 0.0, "largest_atomic_spin_moment_μB": 0.71}, "measured": ["Measured at 298 K: a = 6.316 Å, b = 6.557 Å, c = 8.571 Å and β = 108.09° (Zeitschrift für Kristallographie - New Crystal Structures 220, 293, 2005; COD 8102900). The relaxed volume is 2.3% larger. In the measured cell, the relaxed fractional coordinates put every atom within 0.07 Å of its measured place."], "notes_on_the_results": {"notes": ["Relaxed KYbSiS₄: space group P2_1, 14 atoms in the primitive cell, 24.66 Å³ per atom, 3.54 g/cm³", "Neighbours: K has 8 S at 3.22 to 3.61 Å [1 more S at 4.23 Å]. Yb has 7 S at 2.75 to 2.90 Å. Si has 4 S (1 at 2.10, 2 at 2.12 and 1 at 2.13 Å) [SiS₄ tetrahedron, angles 102 to 115°]. S1 has 1 Si at 2.12 Å, 2 Yb at 2.75 and 2.87 Å and 1 K at 3.22 Å. S2 has 1 Si at 2.10 Å, 1 Yb at 2.75 Å and 3 K (1 at 3.24, 1 at 3.37 and 1 at 3.61 Å). S3 and S4 have 1 Si at 2.12 to 2.13 Å, 2 Yb at 2.77 to 2.90 Å and 2 K at 3.32 to 3.54 Å. The shortest Yb–Si distance is 3.35 Å and K–Si 3.82 Å.", "DFT ends in this structure both from the starting structure and from a learned potential's guess.", "Formation energy: −1.502 eV per atom, from bcc K (space group Im-3m), fcc Yb (space group Fm-3m), Si (space group Fd-3m) and orthorhombic S₈ (space group Fddd).", "Magnetism: antiferromagnetic, with no net moment. Spins are opposed in half of the Yb–Yb pairs at 4.37 Å and in half at 5.02 Å. The spins form (011) layers 2.0 to 3.1 Å apart, two up and two down. The moments within atomic spheres, whose radii are about 0.4 of each atom's shortest bond and so grow with it, are Yb ±0.71, S1 ±0.03, S4 ±0.03 μB.", "This is the lowest state found from 11 collinear starts. On the structure relaxed from parallel spins, rougher runs with fewer k-points give the states these energies in meV per Yb, by the share of Yb–Yb pairs that are opposed: this order (half at 4.37 Å, half at 5.02 Å, none at 6.40 Å and half at 8.08 Å), −3.4; half at 4.37 Å, half at 5.02 Å, all at 6.40 Å and half at 8.08 Å, −2.9; none at 4.37 Å, all at 5.02 Å, all at 6.40 Å and all at 8.08 Å, −2.8; all at 4.37 Å, all at 5.02 Å, none at 6.40 Å and all at 8.08 Å, −2.8; parallel, 0. With the full k-points, and relaxed only where that promised a gain, this state lies 3.2 meV per Yb below parallel spins. Relaxing this order promised next to no gain, so its structure is the one to which the parallel start relaxed. The list leaves out further states, from −2.8 up.", "Band gap (r²SCAN): 0.26 eV, direct. That is in the zone of the magnetic cell, which is twice as large as the crystal's primitive cell and folds its bands.", "Band gap in r²SCAN, with spin–orbit coupling: 0.26 eV, against 0.26 eV without it. That change is small, as is the mean one in the direct gaps, so these bands are taken not to be inverted by it.", "Spin moments in μB with the coupling (and without it, on the same k-mesh), given without their signs, and started from the ground state's own along c: Yb 0.65 (0.71). Orbital moments aren't counted.", "In r²SCAN the coupling lowers the formation energy by 0.012 eV per atom, to −1.514."]}, "run_times": {"this_calculation": ["r²SCAN single point, 7 runs (14 atoms): from 13 s (36 k-points, light settings) to 1.8 min (36 k-points, spin-polarised) on 4 vCPUs (AMD EPYC), summing to 5.8 min.", "r²SCAN single point, 15 runs (spin-polarised): from 17 s (14 atoms, 36 k-points, light settings) to 2.0 min (28 atoms, 63 k-points) on 16 vCPUs, summing to 12 min.", "r²SCAN relaxation, 3 runs (14 atoms, spin-polarised): from 53 s (30 k-points, 5 steps) to 8.3 min (120 k-points, 16 steps) on 16 vCPUs (AMD EPYC), summing to 10 min.", "r²SCAN single point with band energies, 2 runs (28 atoms, 63 k-points, spin-polarised): 2.8 min (bands at 47 k-points) and 3.8 min (bands at 134 k-points) on 16 vCPUs (AMD EPYC).", "r²SCAN+SOC single point with band energies, 2 runs (28 atoms, 24 k-points): 11 min (bands at 12 k-points) and 62 min (with a search for the band edges over many further k-points) on 16 vCPUs (AMD EPYC).", "Together these used 28 vCPU-hours."]}}